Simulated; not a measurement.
{"formula": "Y2CoAl8", "space_group": "P4/mmm", "property": "Bader charges", "method": {"name": "r²SCAN, with Bader's analysis of the density", "program": "our DFT code", "known_error": "In our tests on over 100 crystals, our DFT code's and VASP's mean charges of an element differed by 0.01 e in the median, and by about 0.3 e at most, in perchlorates, where our DFT code's match a calculation with all the electrons."}, "notes": ["Sites are numbered by element in the order of the structure's list, and are given only where an element's atoms differ by 0.05 e or more.", "A Bader charge is not an oxidation state: in a salt it's usually smaller, and in an alloy it also counts how the atoms share the space.", "Our own script averages the atoms' charges, and gives any maximum of the density on a bond between two like atoms of a non-metal or metalloid to those atoms.", "Electrons between the atoms, as in an electride, count as an atom's unless the density has a maximum there.", "The remaining notes are on the crystal's structure and ground state.", "r²SCAN puts the magnetic metals Cr, Fe and Co too low in energy beside many of their compounds, so one that has been made can seem unstable, most of all where that element is among its competing phases."], "values": {"mean_charges_e": {"Y": 1.28, "Co": -3.82, "Al": 0.16}, "charges_of_unlike_sites_e": {"Al1": -0.41, "Al2": -0.55, "Al3": 0.8}, "mean_basin_volumes_Å3": {"Y": 15.3, "Co": 30.2, "Al": 16.9}}, "structure": {"cell": {"a": 4.201, "c": 11.095}, "sites": [["Y", "2g", 0, 0, 0.3066], ["Co", "1a", 0, 0, 0], ["Al", "2e", 0, 0.5, 0.5], ["Al", "2h", 0.5, 0.5, 0.3051], ["Al", "4i", 0, 0.5, 0.1155]], "relaxed_in": "r²SCAN", "starting_structure": "a calculated one from the Alexandria database"}, "ground_state": {"method": "r²SCAN", "program": "our DFT code", "energy_above_hull_meV_per_atom": 19, "magnetic_order": "none"}, "run_times": {"this_property": ["Our DFT code, r²SCAN single point with Bader charges (11 atoms, 432 k-points): 28 s on 4 vCPUs (AMD EPYC)."]}}